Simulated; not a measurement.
{"formula": "CsPbBr3", "space_group": "Pnma", "property": "phonon spectrum", "method": {"name": "harmonic phonons by finite displacements in r²SCAN+rVV10", "program": "The DFT code for the forces and phonopy 4.13 for the interpolation, with our own scripts for the force constants and sums", "known_error": "In our tests of r²SCAN on insulators without moments, the highest optical frequency at Γ, without any longitudinal shift, was typically 1.3% from the measured one (91 crystals) and the entropy at 298 K 1.2% (62), with nine in ten within about 6 and 4%, but one soft polar mode was 30% too low."}, "notes": ["The force constants are from frozen waves at 8 distinct wavevectors, on a superlattice that is at least 9 Å across.", "The LO–TO splitting is from Born charges and ε∞ found by perturbation theory with r²SCAN.", "The optical frequencies at Γ are without the shift of the longitudinal modes.", "On a superlattice under 10 Å across the displacements may be off by 5% or more, since it has few of the long waves on which they rest.", "The sums over the modes are given whether or not the crystal survives to each temperature, and leave out anharmonicity and thermal expansion.", "An instability between the calculated wavevectors could be missed, as could a weak one to a uniform strain.", "The Debye temperature is that of a Debye spectrum with the same mean frequency, and can lie far from the usual one, which rests on the sound waves.", "The dispersion's lines are in the reciprocal axes of the conventional cell, and run from Γ up to the wave that doubles the primitive cell. A point with * is interpolated, which is least sure for the lowest branches, and can make a real mode imaginary. At ζ = 0 the longitudinal modes have their shift for that direction. On a superlattice under 10 Å across, a low mode with * can be off by half or more, as one was in our test of HfVGe.", "Wavevectors q are in the reciprocal axes of the conventional cell.", "The vibrations are calculated without spin–orbit coupling, which can shift them with such heavy atoms.", "The remaining notes are on the crystal's structure and ground state.", "Without spin–orbit coupling, the gap in r²SCAN+rVV10 of a halide of Tl or Pb is typically about 10% too narrow.", "With spin–orbit coupling a gap in r²SCAN+rVV10 is usually too narrow, so it needn't be nearer the real one than the gap without."], "structure": {"cell": {"a": 9.678, "b": 4.562, "c": 16.691}, "sites": [["Cs", "4c", 0.088, 0.25, 0.171], ["Pb", "4c", 0.3379, 0.25, 0.9375], ["Br", "4c", 0.1969, 0.25, 0.7873], ["Br", "4c", 0.3373, 0.25, 0.5011], ["Br", "4c", 0.4684, 0.25, 0.1151]], "relaxed_in": "r²SCAN+rVV10", "starting_structure": "a calculated one from the Materials Project"}, "values": {"has_imaginary_modes": false, "highest_frequency_cm-1": 155, "optical_frequencies_at_gamma_cm-1": [21, 22, 24, 28, 32, 33, 34, 35, 36, 37, 40, 41, 42, 44, 45, 48, 50, 53, 59, 60, 62, 63, 63, 64, 64, 66, 67, 67, 70, 72, 73, 76, 76, 77, 78, 81, 85, 85, 85, 90, 92, 100, 100, 103, 103, 109, 110, 111, 116, 118, 119, 121, 123, 133, 142, 151, 151], "highest_longitudinal_frequency_at_gamma_cm-1": 155, "frequencies_at_zone_boundary_cm-1": {"q = (0, 0, 1/2)": [12, 12, 13, 13, 23, 23, 30, 30, 32, 32, 34, 34, 38, 38, 42, 42, 45, 45, 49, 49, 58, 58, 60, 60, 63, 63, 65, 65, 66, 66, 69, 69, 71, 71, 77, 77, 78, 78, 83, 83, 85, 85, 94, 94, 100, 100, 103, 103, 110, 110, 115, 115, 121, 121, 122, 122, 146, 146, 154, 154], "q = (1/2, 0, 0)": [21, 21, 23, 23, 25, 25, 27, 27, 32, 32, 32, 32, 38, 38, 42, 42, 45, 45, 48, 48, 55, 55, 61, 61, 62, 62, 66, 66, 67, 67, 71, 71, 72, 72, 74, 74, 75, 75, 82, 82, 86, 86, 97, 97, 100, 100, 105, 105, 106, 106, 115, 115, 119, 119, 133, 133, 138, 138, 151, 151], "q = (0, 1/2, 0)": [21, 21, 25, 25, 36, 36, 36, 36, 40, 40, 42, 42, 44, 44, 50, 50, 50, 50, 56, 56, 56, 56, 58, 58, 61, 61, 66, 66, 69, 69, 70, 70, 74, 74, 76, 76, 78, 78, 83, 83, 84, 84, 87, 87, 98, 98, 99, 99, 108, 108, 110, 110, 114, 114, 118, 118, 137, 137, 138, 138], "q = (1/2, 0, 1/2)": [22, 22, 24, 24, 24, 24, 27, 27, 31, 31, 35, 35, 39, 39, 41, 41, 44, 44, 48, 48, 56, 56, 62, 62, 62, 62, 66, 66, 67, 67, 69, 69, 73, 73, 74, 74, 75, 75, 83, 83, 87, 87, 97, 97, 99, 99, 105, 105, 106, 106, 116, 116, 119, 119, 127, 127, 143, 143, 149, 149], "q = (0, 1/2, 1/2)": [22, 22, 26, 26, 35, 35, 37, 37, 41, 41, 41, 41, 45, 45, 49, 49, 52, 52, 53, 53, 56, 56, 57, 57, 61, 61, 68, 68, 70, 70, 71, 71, 73, 73, 74, 74, 80, 80, 82, 82, 84, 84, 86, 86, 99, 99, 99, 99, 108, 108, 109, 109, 115, 115, 117, 117, 137, 137, 138, 138], "q = (1/2, 1/2, 1/2)": [25, 25, 25, 25, 38, 38, 38, 38, 40, 40, 40, 40, 50, 50, 50, 50, 51, 51, 51, 51, 59, 59, 59, 59, 62, 62, 62, 62, 66, 66, 66, 66, 78, 78, 78, 78, 81, 81, 81, 81, 84, 84, 84, 84, 99, 99, 99, 99, 110, 110, 110, 110, 115, 115, 115, 115, 137, 137, 137, 137], "q = (1/2, 1/2, 0)": [26, 26, 26, 26, 38, 38, 38, 38, 40, 40, 40, 40, 49, 49, 49, 49, 53, 53, 53, 53, 59, 59, 59, 59, 61, 61, 61, 61, 67, 67, 67, 67, 78, 78, 78, 78, 82, 82, 82, 82, 83, 83, 83, 83, 99, 99, 99, 99, 110, 110, 110, 110, 115, 115, 115, 115, 137, 137, 137, 137]}, "dispersion_cm-1": {"(ζ, 0, 0)": {"ζ = 0": [0, 0, 0, 21, 22, 24, 28, 32, 33, 35, 35, 36, 37, 40, 41, 43, 45, 45, 48, 50, 53, 59, 60, 61, 63, 63, 64, 64, 66, 67, 67, 70, 72, 73, 76, 76, 77, 78, 81, 85, 85, 87, 92, 99, 100, 100, 103, 103, 110, 111, 116, 117, 118, 121, 123, 133, 137, 142, 151, 153], "ζ = 1/4*": [11, 13, 19, 23, 23, 24, 29, 30, 30, 33, 33, 35, 36, 38, 42, 44, 45, 47, 48, 50, 51, 60, 60, 60, 62, 63, 63, 66, 67, 67, 69, 71, 72, 72, 74, 75, 76, 77, 82, 83, 85, 87, 95, 98, 98, 100, 104, 104, 109, 109, 114, 117, 117, 120, 128, 135, 136, 141, 150, 152], "ζ = 1/2": [21, 21, 23, 23, 25, 25, 27, 27, 32, 32, 32, 32, 38, 38, 42, 42, 45, 45, 48, 48, 55, 55, 61, 61, 62, 62, 66, 66, 67, 67, 71, 71, 72, 72, 74, 74, 75, 75, 82, 82, 86, 86, 97, 97, 100, 100, 105, 105, 106, 106, 115, 115, 119, 119, 133, 133, 138, 138, 151, 151]}, "(0, ζ, 0)": {"ζ = 0": [0, 0, 0, 21, 22, 24, 28, 32, 33, 35, 35, 37, 37, 40, 41, 42, 44, 45, 48, 50, 53, 59, 60, 63, 63, 64, 64, 66, 67, 67, 70, 72, 73, 74, 76, 77, 78, 81, 85, 85, 85, 90, 92, 99, 100, 103, 103, 109, 110, 111, 116, 118, 119, 121, 123, 133, 136, 142, 151, 151], "ζ = 1/4*": [24, 25, 31, 32, 33, 34, 36, 38, 39, 41, 42, 43, 46, 48, 49, 51, 51, 51, 54, 55, 55, 56, 56, 60, 61, 66, 66, 66, 71, 74, 74, 74, 78, 79, 80, 80, 81, 82, 82, 83, 84, 85, 88, 90, 97, 97, 98, 103, 106, 106, 107, 110, 110, 111, 117, 131, 134, 140, 141, 146], "ζ = 1/2": [21, 21, 25, 25, 36, 36, 36, 36, 40, 40, 42, 42, 44, 44, 50, 50, 50, 50, 56, 56, 56, 56, 58, 58, 61, 61, 66, 66, 69, 69, 70, 70, 74, 74, 76, 76, 78, 78, 83, 83, 84, 84, 87, 87, 98, 98, 99, 99, 108, 108, 110, 110, 114, 114, 118, 118, 137, 137, 138, 138]}, "(0, 0, ζ)": {"ζ = 0": [0, 0, 0, 21, 22, 24, 28, 32, 33, 35, 35, 36, 37, 40, 41, 42, 44, 46, 48, 50, 53, 59, 60, 61, 63, 63, 64, 64, 66, 67, 67, 70, 73, 75, 76, 76, 77, 78, 81, 85, 85, 85, 90, 97, 100, 100, 103, 103, 109, 110, 116, 116, 119, 121, 123, 123, 142, 151, 151, 155], "ζ = 1/4*": [6, 7, 12, 18, 19, 27, 30, 31, 32, 33, 33, 35, 37, 39, 41, 42, 44, 46, 49, 50, 56, 59, 60, 61, 63, 64, 64, 65, 66, 66, 68, 70, 72, 74, 76, 77, 77, 78, 82, 84, 85, 85, 91, 96, 100, 100, 103, 103, 110, 110, 115, 116, 119, 122, 122, 123, 143, 149, 153, 155], "ζ = 1/2": [12, 12, 13, 13, 23, 23, 30, 30, 32, 32, 34, 34, 38, 38, 42, 42, 45, 45, 49, 49, 58, 58, 60, 60, 63, 63, 65, 65, 66, 66, 69, 69, 71, 71, 77, 77, 78, 78, 83, 83, 85, 85, 94, 94, 100, 100, 103, 103, 110, 110, 115, 115, 121, 121, 122, 122, 146, 146, 154, 154]}}, "density_of_states": {"bin_width_cm-1": 10, "percent_of_modes": [0, 1, 6, 11, 11, 9, 11, 12, 11, 5, 8, 6, 2, 3, 3, 0]}, "mean_frequency_cm-1": 73, "mean_frequency_by_element_cm-1": {"Cs": 56, "Pb": 63, "Br": 83}, "debye_temperature_of_the_mean_frequency_K": 141, "widest_gap_cm-1": 0, "zero_point_energy_meV_per_atom": 13.6, "vibrational_free_energy_meV_per_atom": {"50 K": 11, "100 K": 0, "200 K": -38, "298 K": -88, "600 K": -286, "1000 K": -609}, "vibrational_entropy_J_per_K_mol_atoms": {"50 K": 13.6, "100 K": 27.6, "200 K": 43.9, "298 K": 53.7, "600 K": 71.0, "1000 K": 83.7}, "isochoric_heat_capacity_J_per_K_mol_atoms": {"50 K": 17.3, "100 K": 22.5, "200 K": 24.3, "298 K": 24.6, "600 K": 24.9, "1000 K": 24.9}, "isochoric_specific_heat_at_298_K_J_per_g_K": 0.212, "mean_on_site_force_constant_N_per_m": {"Cs": 27, "Pb": 64, "Br": 37}, "rms_displacement_along_one_axis_at_298_K_Å": {"Cs": 0.163, "Pb": 0.149, "Br": 0.162}, "rms_displacement_along_one_axis_at_0_K_Å": {"Cs": 0.051, "Pb": 0.042, "Br": 0.056}, "rms_displacement_by_axis_at_298_K_Å": {"Cs": {"a": 0.165, "b": 0.163, "c": 0.162}, "Pb": {"a": 0.16, "b": 0.133, "c": 0.152}, "Br": {"a": 0.161, "b": 0.163, "c": 0.164}}}, "ground_state": {"method": "r²SCAN+rVV10", "program": "dft", "energy_above_hull_meV_per_atom": 0, "magnetic_order": "none"}, "notes_on_the_results": {"notes": ["The zone's boundary is listed only where a wave doubles the cell. The softest mode there has 41% of its kinetic energy on Br, 38% on Pb and 21% on Cs, and moves the atoms mostly along a.", "The spectrum has no gap wider than 6 cm⁻¹.", "The remaining notes are on the crystal's structure and ground state.", "Another structure of this formula, a measured one (COD 4510745) in space group Pnma too but with its atoms arranged differently, lies 14 meV per atom above the crystal."]}, "run_times": {"this_property": ["r²SCAN+rVV10 single point (20 atoms, 32 k-points): 32 s on 4 vCPUs (AMD EPYC).", "r²SCAN+rVV10 single point, 82 runs: from 10 s (20 atoms, 32 k-points) to 40 s (40 atoms, 16 k-points) on 16 vCPUs (AMD EPYC), summing to 32 min.", "r²SCAN DFPT permittivity and Born charges with their ground state (20 atoms, 16 k-points, further k-points of its own for the field's response): 25 s on 16 vCPUs (AMD EPYC).", "phonopy, phonon spectrum and thermal properties from given force constants (20 atoms): 3 s on 4 vCPUs (AMD EPYC).", "phonopy, phonon density of states from given force constants (20 atoms): 2 s on 4 vCPUs (AMD EPYC).", "phonopy, phonon dispersion from given force constants (20 atoms): 2 s on 4 vCPUs (AMD EPYC).", "Together these used 8.6 vCPU-hours."]}}